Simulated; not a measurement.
{"formula": "ThGaAl", "space_group": "P-6m2", "property": "optical response and colour of a metal", "method": {"name": "r²SCAN", "program": "dft", "known_error": "In our tests on 21 metals, its reflectance near 633 nm missed the measured one by 4 percentage points in the median, but by 19 to 28 in copper, TiN and AuAl₂, and in an earlier test by 38 in VN."}, "notes": ["The spectrum is that of independent particles, without local fields or spin–orbit coupling. The free electrons' damping isn't calculated, but taken as 0.1 eV. The transitions between bands are smeared by 0.1 eV, and their lifetimes, which would smooth peaks and dips, are left out.", "A reflectance is a flat surface's at normal incidence, and the colour is that of its mirror reflection in daylight. They and ε are means over polarisations. The film is free-standing and has that mean ε, and the sunlight is AM1.5G. The sphere is far smaller than the wavelength, and a value for a range is a mean over photon energy. The dip is the lowest clear local minimum from 390 to 750 nm, and its place is only rough.", "The lowest plasmon is taken as the first energy at which ε₁ rises through zero with an ε₂ under 2, or under 5 if that zero is sharp. The strongest peak of energy loss can lie far higher. Over 8 eV ε₁ often grazes zero, so the plasmon can be many eV wide, and another zero could have counted. Its energy hasn't been tested against measurement."], "structure": {"cell": {"a": 4.291, "c": 4.272}, "sites": [["Th", "1a", 0, 0, 0], ["Ga", "1d", "1/3", "2/3", 0.5], ["Al", "1f", "2/3", "1/3", 0.5]], "relaxed_in": "r²SCAN", "starting_structure": "a calculated one from the Alexandria database"}, "values": {"unscreened_plasma_energy_of_free_electrons_eV": 2.1, "least_unscreened_plasma_energy_over_polarisations_eV": 1.97, "polarisation_of_plasmon_and_onset": "none, as they are those of the mean ε", "lowest_plasmon_eV": 14.26, "interband_onset_eV": null, "reflectance_percent": {"450 nm": 54, "550 nm": 54, "633 nm": 60, "650 nm": 60}, "permittivity_at_633_nm": {"ε1": -3.8, "ε2": 24}, "dip_in_reflectance": {"wavelength_nm": 480, "reflectance_percent": 51}, "interband_ε2": {"0.5 eV": 70, "0.75 eV": 46, "1 eV": 35, "1.25 eV": 32, "1.5 eV": 35, "2 eV": 22, "3 eV": 18, "5 eV": 8.9}, "plasmonic_quality_−ε1/ε2_at_633_nm": 0.16, "colour_CIELAB": {"L*": 79, "a*": 4, "b*": 1, "C*": 4}, "sunlight_absorbed_by_an_opaque_piece_percent": 42, "daylight_through_a_10_nm_film_percent": 22, "width_of_hyperbolic_range_eV": 0.0, "absorption_of_a_small_sphere_in_water_um2_per_um3": {"400 to 700 nm": 13, "700 to 1350 nm": 3.8}, "mean_interband_ε2_from_800_to_2500_nm": 40}, "ground_state": {"method": "r²SCAN", "program": "dft", "energy_above_hull_meV_per_atom": 0, "magnetic_order": "none"}, "notes_on_the_results": {"notes": ["The free electrons' plasma energy is 2.10 eV (2.2 across c and 2.0 along c). The mean ε₁ first rises through zero at 0.17 eV, but with an ε₂ of 106 that is too damped to count as a plasmon. The lowest zero that is sharp, or has little loss, is the plasmon at 14.26 eV.", "Up to 8 eV, the mean ε₂ of the transitions between bands has a local peak of 14 at 5.5 eV. It is already over 1 at 0.3 eV, the lowest energy that is looked at, so no onset is given. A clear window, in which it stays under 1 just above the plasmon, is looked for only where the plasmon lies under 5 eV.", "At 633 nm, by axis, ε is −0.10 + 23i across c and −11 + 25i along c. Depending on the polarisation, it reflects 56% across c and 67% along c, a contrast of 10 points by the unrounded values.", "Between 0.5 and 5 eV, a small sphere of it in water absorbs with its most prominent peak at 4.18 eV, where its cross-section for each volume is 66 μm² per μm³ and ε is −2.7 + 5.6i for the polarisation that absorbs most. The sphere's plasmon needs ε₁ near −3.5 and a small ε₂.", "From 1.98 eV to 2.57 eV, ε₁ is negative for one polarisation and positive for another, and that is the widest of several such stretches. But to count as hyperbolic it has to be larger in size than ε₂ in both, and no such range is 0.05 eV wide. Within that stretch it comes nearest at 2.20 eV, where ε is 2.9 + 21i across c and −6.5 + 15i along c."]}, "run_times": {"this_property": ["r²SCAN single point with independent-particle optics (3 atoms, 10×10×10 k-mesh, 47 bands, k·p interpolation between the k-points): 17 s on 4 vCPUs (AMD EPYC)."]}}